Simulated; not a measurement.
{"formula": "KTh2(PO4)3", "space_group": "C2/c", "property": "electronic permittivity and Born charges", "method": {"name": "HSE06 perturbation theory, with the ions held, on the structure from r²SCAN", "program": "dft", "known_error": "In our tests of HSE06 on 19 crystals without moments, the electronic permittivity was typically 2% from the measured one, and at worst 35% too low."}, "notes": ["The indices and the reflectance, at normal incidence, hold well below the gap and above the vibrations, and the polarisability is by Clausius and Mossotti's relation. A single permittivity is a mean over directions, and the single index and the reflectance follow from the mean electronic permittivity. The principal indices are listed lowest first, and the birefringence is their spread.", "Tensors have x along a and y in the plane of a and b, and a Born tensor is that of the atom at its site's listed position, with a row for each direction of the field. An element's sites are numbered in the structure's order.", "The values leave out spin–orbit coupling.", "The remaining notes are on the crystal's structure and ground state.", "The gap in r²SCAN is typically 20 to 30% too narrow, by our tests."], "caution": "Some of these results are doubtful; see the notes after them.", "structure": {"cell": {"a": 17.691, "b": 6.862, "c": 8.155, "beta": 101.89}, "sites": [["K", "4e", 0, 0.0993, 0.25], ["Th", "8f", 0.1538, 0.4071, 0.0341], ["P", "4e", 0, 0.5995, 0.25], ["P", "8f", 0.1903, 0.0882, 0.6847], ["O", "8f", 0.0256, 0.2787, 0.9093], ["O", "8f", 0.0714, 0.4697, 0.2457], ["O", "8f", 0.1419, 0.0967, 0.1569], ["O", "8f", 0.154, 0.2534, 0.5713], ["O", "8f", 0.2027, 0.151, 0.8723], ["O", "8f", 0.2249, 0.4523, 0.3296]], "relaxed_in": "r²SCAN", "starting_structure": "a measured one from the Crystallography Open Database"}, "values": {"electronic_permittivity": 2.99, "refractive_index": 1.73, "principal_refractive_indices": [1.703, 1.736, 1.751], "birefringence": 0.049, "reflectance_below_the_gap": 0.072, "electronic_polarisability_Å3_per_formula_unit": 23.1, "electronic_permittivity_tensor": [[2.96, 0, 0.08], [0, 3.01, 0], [0.08, 0, 3.01]], "born_charges_e": [{"site": "K", "mean": 1.28, "tensor": [[1.38, 0, -0.03], [0, 1.35, 0], [-0.04, 0, 1.11]]}, {"site": "Th", "mean": 5.51, "tensor": [[5.16, -0.13, -0.09], [-0.2, 5.69, -0.06], [-0.02, 0.35, 5.66]]}, {"site": "P1", "mean": 3.42, "tensor": [[4.37, 0, 1.11], [0, 2.54, 0], [0.33, 0, 3.35]]}, {"site": "P2", "mean": 3.76, "tensor": [[3.2, -0.1, 0.24], [-0.03, 4.41, -0.05], [0.4, 0.28, 3.66]]}, {"site": "O1", "mean": -1.78, "tensor": [[-1.99, -0.1, -0.8], [-0.08, -1.27, 0.27], [-0.63, 0.27, -2.07]]}, {"site": "O2", "mean": -1.97, "tensor": [[-2.69, 0.62, 0.07], [0.47, -1.3, -0.3], [0.15, -0.32, -1.9]]}, {"site": "O3", "mean": -1.95, "tensor": [[-1.37, 0.4, -0.04], [0.41, -3.16, 0.63], [-0.1, 0.75, -1.31]]}, {"site": "O4", "mean": -1.95, "tensor": [[-1.11, 0.4, -0.22], [0.31, -3.22, 0.79], [-0.2, 0.81, -1.51]]}, {"site": "O5", "mean": -2.02, "tensor": [[-1.74, 0.47, 0.14], [0.49, -1.73, -0.62], [0.04, -0.64, -2.58]]}, {"site": "O6", "mean": -1.96, "tensor": [[-2.34, 0.38, 0.16], [0.5, -1.36, -0.38], [0.22, -0.39, -2.17]]}]}, "ground_state": {"method": "r²SCAN", "program": "dft", "energy_above_hull_meV_per_atom": 0, "magnetic_order": "none"}, "notes_on_the_results": {"notes": ["The structure's stability wasn't tested in HSE06. In r²SCAN a vibration at Γ is imaginary, at 32i cm⁻¹."]}, "run_times": {"this_property": ["HSE06 single point (36 atoms, 6 k-points): 25 s on 16 vCPUs (Intel Xeon).", "HSE06 DFPT permittivity and Born charges with their ground state (36 atoms, 6 k-points, further k-points of its own for the field's response): 2.7 min on 16 vCPUs (Intel Xeon).", "Together these used 49 vCPU-minutes."]}}